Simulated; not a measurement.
{"formula": "Na2WF6", "space_group": "P4_2/mnm", "property": "relaxed structure and formation energy", "method": {"name": "r²SCAN+U (U = 3 eV on W)", "program": "dft", "known_error": "On oxides and halides with a U in our tests, it missed measured formation enthalpies by 0.03 eV per atom and volumes by 1% on average. Its competing phases and elements may have used any of our builds. Put on one zero, their energies agreed within 0.13 meV per atom in nine of ten, but about one magnetic run in fifty ended in another state."}, "notes": ["A learned potential took the relaxation's first steps, and DFT finished it. No distortion of lower symmetry was looked for, except any that an order of spins or orbitals brings, so the crystal may be unstable against one.", "The values with spin–orbit coupling rest on a further run, with no atom moved and the spins started along c. All the others leave it out.", "The energies of the metals with a U, and of O₂, F₂ and Cl₂, each have a shift that is fitted to measured formation enthalpies.", "In our tests on fluorides of Cr and Co, the method favoured the metal's higher valence by about 0.2 eV per metal atom, which bears on the energy above the hull.", "A label such as F1 counts that element's sites, in the structure's order.", "The formation energy is relative to bcc Na, W's fitted energy and F₂'s fitted energy.", "Our list of phases has no other structure of this formula, so none was compared.", "The formation energy isn't corrected for spin–orbit coupling.", "The gap in r²SCAN+U may be too narrow, but a U on Mo or W can also open a gap in a crystal that is really a metal.", "The magnetic orders were compared without spin–orbit coupling, which is strong on W, and can change which is lowest.", "r²SCAN+U can choose the wrong magnetic order, or give one to a crystal that really has none."], "caution": "Some of these results are doubtful; see the notes after them.", "values": {"formation_energy_eV_per_atom": -2.916, "energy_above_hull_meV_per_atom": 0, "band_gap_eV": 2.3, "gap_is_direct": false, "least_direct_gap_eV": 2.42, "density_g_per_cm3": 4.49, "volume_Å3_per_atom": 14.13, "magnetic_order": "ferromagnetic", "kind_of_order_is_decided_in_this_method": false, "net_moment_μB_per_formula_unit": 2.0, "band_gap_with_spin_orbit_eV": 2.26, "dimensions_of_bonding": 3, "is_polar": false, "nearest_neighbours_Å": {"W–F": 1.96, "Na–F": 2.25}, "neighbours": {"Na": "6 F (2 at 2.25, 2 at 2.30 and 2 at 2.31 Å) [NaF₆ octahedron, angles 67 to 104°]", "W": "6 F (2 at 1.96 and 4 at 1.99 Å) [WF₆ octahedron, angles 80 to 100°]", "F1": "1 W at 1.96 Å and 2 Na at 2.30 Å", "F2": "1 W at 1.99 Å and 2 Na at 2.25 and 2.31 Å"}, "shortest_distances_of_other_pairs_Å": {"Na–Na": 3.39, "Na–W": 3.45}, "lowest_mixture_of_other_formulas": [{"formula": "Na3WF8", "space_group": "C2/c", "share_of_atoms": 0.8, "formation_energy_eV_per_atom": -2.991, "structure_is_by_analogy": true}, {"formula": "NaWF6", "space_group": "C2/m", "share_of_atoms": 0.178, "formation_energy_eV_per_atom": -2.901, "structure_is_by_analogy": true}, {"formula": "W", "share_of_atoms": 0.022}], "energy_above_that_mixture_meV_per_atom": -7}, "structure": {"cell": {"a": 4.969, "c": 10.298}, "sites": [["Na", "4e", 0, 0, 0.3353], ["W", "2a", 0, 0, 0], ["F", "4f", 0.2791, 0.2791, 0], ["F", "8j", 0.3187, 0.3187, 0.3514]], "relaxed_in": "r²SCAN+U (U = 3 eV on W)", "before_relaxation": {"source": "a calculated one from the Alexandria database", "space_group": "P4_2/mnm", "cell": {"a": 5.154, "c": 10.305}, "sites": [["Na", "4e", 0, 0, 0.3341], ["W", "2a", 0, 0, 0], ["F", "4f", 0.2749, 0.2749, 0], ["F", "8j", 0.3114, 0.3114, 0.3547]]}}, "notes_on_the_results": {"notes": ["The hull is built from a list of measured and predicted phases of these elements, in the same method. Most of those were relaxed by a learned potential and then loosely by DFT, which in a few left the potential's cell as it was. Where a further search of such a phase's structure and magnetic order ended lower and lowers the hull, that result counts.", "The lowest orders that were compared lie within 1 meV per magnetic atom of each other, so in this method the crystal would order only below about 10 K, if at all, unless other pairs of spins couple more strongly.", "Through its 6 F, Na shares edges with 1 Na and 1 W, and corners with 4 Na (Na–F–Na 119°) and 4 W. Through its 6 F, W shares edges with 2 Na, and corners with 8 Na.", "The relaxed crystal is itself among the listed phases, one from OQMD.", "The lowest calculated mixture of competing phases rests on the fitted energy of W, with which that metal's compounds are usually off by 0.1 eV for each of its atoms, and seldom by over 0.3. Alloys and other metal-rich compounds of W are left out in r²SCAN+U, and one of them might lower the mixture.", "The magnetic order is undecided, since the lowest states are too close to rank with confidence.", "Occupations of the d shells' natural orbitals, out of 1 for each spin, with U = 3 eV on W: W, majority 0.98 × 2, 0.28, 0.26, 0.20 and minority 0.26, 0.25, 0.17, 0.13, 0.12.", "The electrons with a U may settle in several states, and this is the lowest that a search found in this cell.", "The band gap is indirect, from Γ to M. Both edges of the gap belong to the majority spin. The least direct gap within one spin lies at a point near k = (0.27, 0.27, 0). Here k is in the reciprocal axes of the conventional cell."]}, "run_times": {"relaxation_and_ground_state": ["The learned potential PET-MAD, first guess at the structure, which DFT may not use (18 atoms): 17 s on 4 vCPUs (AMD EPYC).", "r²SCAN+U single point, 9 runs (18 atoms): from 4 s (75 k-points, light settings) to 17 s (144 k-points, spin-polarised) on 4 vCPUs (AMD EPYC), summing to 74 s.", "r²SCAN+U single point, 5 runs (spin-polarised): from 7 s (36 atoms, 32 k-points, light settings) to 24 s (36 atoms, 72 k-points) on 16 vCPUs, summing to 67 s.", "r²SCAN+U search for the lowest filling of the orbitals, 2 runs (18 atoms, spin-polarised, light settings): 5 s (8 k-points) and 28 s (18 k-points) on 4 vCPUs (AMD EPYC).", "r²SCAN+U relaxation (18 atoms, 75 k-points, spin-polarised, 6 steps): 9 s on 16 vCPUs (AMD EPYC).", "r²SCAN+U single point with band energies, 2 runs (18 atoms, 144 k-points, spin-polarised): 8 s (bands at 24 k-points) and 13 s (bands at 46 k-points) on 16 vCPUs (AMD EPYC).", "r²SCAN+U single point with band energies (18 atoms, 32 k-points, bands at 12 k-points, spin-polarised): 10 s on 4 vCPUs (AMD EPYC).", "r²SCAN+U+SOC single point with band energies (18 atoms, 32 k-points, bands at 12 k-points): 14 s on 16 vCPUs (AMD EPYC).", "Together these used 39 vCPU-minutes."]}}